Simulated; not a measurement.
{"material": "Pm-3m Ni₃Si(111) on P6₃/mmc Ti₃Al(0001)", "family": "joints between two conductors", "design": {"substrate": "Ti3Al", "film": "Ni3Si", "fit": 1}, "method": "One abrupt interface between two stoichiometric slabs in vacuum, at 0 K, with the film strained to the substrate. Indices are on the axes of each space group's standard setting. Each crystal was relaxed beforehand in r²SCAN+rVV10 in VASP. The learned potential PET-MAD ranked its faces and endings, and with D3 chose the arrangement, and but for magnetic metals and some other magnets set the film's thinning and inner displacements and each slab's far face, which DFT holds as they are. r²SCAN+rVV10 in our DFT code (PAW, 480 eV, dipole correction) relaxed up to 6 Å on each side of the interface, and the same atoms of each slab alone, for up to three pairs of endings. The values are those of the pair with the highest work of separation less the cost of its two cuts, which is the potential's less what the bare slabs gain in DFT.", "check_against_measurements": {"summary": "The works were compared with published values for 30 pairs. The 6 pairs of solid elements, whose values rest on estimated surface energies, were 0.27 J/m² off (root mean square), but the 24 of a metal on a carbide, nitride or boride, mostly measured as liquid drops and then raised by 28% (the median by which the solid metals' calculated surface energies exceed their liquids' measured surface tensions), were 1.3 J/m² too high on average, and their differences hardly beat predicting none (1.15 against 1.26 J/m²). The work functions of 41 faces, nearly all of elements, were 0.31 eV off, and 0.11 eV too low on average. Works between other compounds, and the distance, are unchecked. About a fifth of the library was added after this comparison: most of its magnets, ordered alloys and semimetals, every crystal of over 24 atoms, and those with Pr, Nd or a noble gas.", "properties": {"work of separation": {"bar": "missed, with an error in a change of 1.18 J/m², against a bar of 0.45 and 1.44 for predicting no change", "least_change_taken_as_resolved": "1.45 J/m²"}, "contact potential": {"bar": "missed, with an error in a change of 0.41 eV, against a bar of 0.30 and 0.82 for predicting no change", "least_change_taken_as_resolved": "0.45 eV"}}}, "warnings": ["Nothing tests how far the two crystals would react in time, or whether this interface could be grown. Other faces, endings or oxygen contents can give very different values."], "substrate": {"formula": "Ti3Al", "space_group": "P6_3/mmc", "lattice_lengths_A": [5.74, 5.74, 4.624], "face": "(0001)", "cells_in_the_ending": 1, "outer_planes_before_relaxing": "Ti₃Al, Ti₃Al at 2.3 Å", "on_the_relaxed_bare_face": "each element's outermost atom lies at a depth of 0.0 Å for Al and 0.1 Å for Ti", "bare_work_function_eV": 4.35}, "film": {"formula": "Ni3Si", "space_group": "Pm-3m", "lattice_lengths_A": [3.458, 3.458, 3.458], "face": "(111)", "cells_in_the_ending": 1, "outer_planes_before_relaxing": "Ni₃Si, Ni₃Si at 2.0 Å", "on_the_relaxed_bare_face": "each element's outermost atom lies at a depth of 0.0 Å for Ni and 0.0 Å for Si", "note": "The lattice lengths are the unstrained crystal's, and the bare levels the strained film's.", "bare_work_function_eV": 5.1}, "fit": "4 cells of Ni₃Si(111) on 3 of Ti₃Al(0001), with [1-10] along [1-100], in 85.6 Å² and 156 atoms; the film is strained by +1.7% and +1.7% in the plane and −0.9% along its normal", "values": {"work_of_separation_J_per_m2": 4.82, "shortest_distance_across_A": 2.35, "contact_potential_eV": 0.75}, "standard_errors": {}, "definitions": {"work_of_separation_J_per_m2": "The energy to part the interface into two relaxed slabs, with the film still strained.", "shortest_distance_across_A": "The shortest distance between an atom of the substrate and one of the film.", "contact_potential_eV": "The film's work function less the substrate's, on the bare faces that join."}, "search": ["the learned potential PET-MAD, with D3's dispersion, relaxed 32 placings, and has a work of separation of 4.96 J/m² for this one", "Ti₃Al ends, before relaxing and in one cell of its face, in Ti₃Al, Ti₃Al at 2.3 Å", "Ni₃Si ends, before relaxing and in one cell of its face, in Ni₃Si, Ni₃Si at 2.0 Å"], "other_endings": [], "bonding": "shortest distance across 2.35 Å (Ni–Al, the film's atom first); contacts within 1.17 times their covalent radii and 0.7 Å of both atoms' shortest: Ni–Al 3.5 per nm² at 2.35 Å, Ni–Ti 31.5 per nm² at 2.36–3.00 Å, Si–Ti 10.5 per nm² at 2.71–2.80 Å", "structure": {"cell_A": [[0.0, 9.943, 0.0], [-8.611, -4.971, 0.0], [0.0, 0.0, 34.56]], "symbols": "Ti Ti Ti Al Ti Ti Ti Al Ti Ti Ti Al Ti Ti Ti Al Ti Ti Ti Al Ti Ti Ti Al Ti Ti Ti Al Ti Ti Ti Al Ti Ti Ti Al Ti Ti Ti Al Ti Ti Ti Al Ti Ti Ti Al Ti Ti Ti Al Ti Ti Ti Al Ti Ti Ti Al Ni Ni Ni Si Ni Ni Ni Si Ni Ni Ni Si Ni Ni Ni Si Ni Ni Ni Si Ni Ni Ni Si Ni Ni Ni Si Ni Ni Ni Si Ni Ni Ni Si Ni Ni Ni Si Ni Ni Ni Si Ni Ni Ni Si Ni Ni Ni Si Ni Ni Ni Si Ni Ni Ni Si Ni Ni Ni Si Ni Ni Ni Si Ni Ni Ni Si Ni Ni Ni Si Ni Ni Ni Si Ni Ni Ni Si Ni Ni Ni Si Ni Ni Ni Si Ni Ni Ni Si", "substrate_atoms": 60, "positions_from_the_learned_potential_A": [[-4.22, 0.87, 6.79], [-2.87, 3.21, 6.79], [-1.53, 0.88, 6.78], [-5.74, 3.31, 6.68], [-4.32, 4.13, 9.01], [-5.74, 1.68, 9.01], [-7.15, 4.13, 9.01], [-2.87, 1.66, 9.07], [-4.28, 0.85, 11.35], [-2.87, 3.28, 11.35], [-1.46, 0.85, 11.35], [-5.74, 3.31, 11.35], [-4.33, 4.12, 13.66], [-5.74, 1.69, 13.66], [-7.13, 4.11, 13.64], [-2.87, 1.66, 13.65], [-4.26, 0.86, 15.96], [-2.87, 3.26, 15.96], [-1.48, 0.85, 15.96], [-5.76, 3.32, 15.95], [-7.09, 5.85, 6.79], [-5.74, -1.76, 6.79], [-4.4, 5.85, 6.78], [-0.0, 3.31, 6.68], [-7.2, -0.84, 9.01], [-8.61, -3.29, 9.01], [-1.41, 4.13, 9.01], [-5.74, -3.31, 9.07], [-7.15, 5.82, 11.35], [-5.74, -1.69, 11.35], [-4.34, 5.82, 11.35], [-0.0, 3.31, 11.35], [-7.22, -0.86, 13.64], [-8.61, -3.28, 13.66], [-1.41, 4.13, 13.66], [-5.74, 6.63, 13.64], [-7.14, 5.76, 15.9], [-5.79, -1.67, 15.9], [-4.29, 5.85, 15.9], [-8.59, -1.64, 15.94], [-1.35, 5.85, 6.79], [-0.0, 8.18, 6.79], [-7.27, 0.88, 6.78], [-2.87, 8.28, 6.68], [-1.45, 9.1, 9.01], [-2.87, 6.66, 9.01], [-4.28, -0.84, 9.01], [-8.61, 1.66, 9.07], [-1.41, 5.82, 11.35], [-8.61, 3.28, 11.35], [-7.21, 0.85, 11.35], [-2.87, 8.29, 11.35], [-1.46, 9.1, 13.66], [-2.87, 6.68, 13.64], [-4.27, -0.84, 13.66], [-8.61, 1.66, 13.65], [-1.45, 5.84, 15.91], [-8.56, 3.31, 15.91], [-7.2, 0.78, 15.91], [-2.86, 8.26, 15.95], [-2.12, 5.36, 27.87], [-2.12, 2.92, 27.87], [-8.6, -0.83, 27.88], [-8.59, -3.32, 27.86], [-7.88, 5.38, 25.92], [-7.87, -2.08, 25.92], [-1.42, 1.66, 25.91], [-1.41, 4.14, 25.95], [-0.7, 2.9, 23.96], [-0.7, 0.41, 23.96], [-2.85, 4.13, 23.97], [-2.85, 1.65, 23.95], [-2.19, 5.35, 22.0], [-2.09, 2.87, 21.99], [-8.59, -0.77, 21.99], [-8.59, -3.32, 22.01], [-7.77, -4.49, 20.05], [-7.97, -2.02, 20.03], [-1.41, 1.53, 20.02], [-1.4, 4.13, 20.01], [-0.87, 2.79, 18.03], [-0.52, 0.29, 18.05], [-2.83, 4.36, 18.05], [-2.85, 1.65, 18.11], [-2.12, 0.39, 27.87], [-2.12, 7.89, 27.87], [-8.6, 4.14, 27.88], [-8.59, 1.65, 27.86], [-7.88, 0.41, 25.92], [-7.87, 2.9, 25.92], [-1.42, 6.63, 25.91], [-1.41, 9.11, 25.95], [-0.7, 7.87, 23.96], [-0.7, 5.38, 23.96], [-2.85, -0.84, 23.97], [-2.85, 6.62, 23.95], [-2.18, 0.38, 21.99], [-2.08, 7.84, 21.99], [-8.59, 4.19, 22.0], [-8.59, 1.65, 21.99], [-7.75, 0.48, 20.01], [-8.0, 2.96, 20.01], [-1.41, 6.48, 20.02], [-1.43, 9.11, 20.01], [-0.91, 7.76, 18.0], [-0.51, 5.27, 18.0], [-2.85, -0.62, 18.03], [-2.87, 6.62, 18.1], [-6.42, 2.88, 27.87], [-6.42, 0.43, 27.87], [-4.3, 1.65, 27.88], [-4.29, -0.83, 27.86], [-3.57, 7.86, 25.92], [-3.57, 0.41, 25.92], [-5.73, -0.83, 25.91], [-5.71, 1.65, 25.95], [-5.0, 0.41, 23.96], [-5.01, -2.08, 23.96], [-7.16, 1.65, 23.97], [-7.15, -0.83, 23.95], [-6.49, 2.86, 21.99], [-6.39, 0.38, 21.99], [-4.29, 1.71, 21.99], [-4.28, -0.84, 22.01], [-3.47, 7.92, 20.02], [-3.68, 0.46, 20.03], [-5.71, -0.97, 20.04], [-5.72, 1.67, 20.01], [-5.22, 0.32, 18.05], [-4.83, -2.18, 18.01], [-7.16, 1.89, 18.0], [-7.16, -0.85, 18.1], [-6.42, -2.1, 27.87], [-6.42, 5.4, 27.87], [-4.3, 6.62, 27.88], [-4.29, 4.14, 27.86], [-3.57, 2.89, 25.92], [-3.57, 5.38, 25.92], [-5.73, 4.14, 25.91], [-5.71, 6.62, 25.95], [-5.0, 5.38, 23.96], [-5.01, 2.89, 23.96], [-7.16, -3.32, 23.97], [-7.15, 4.14, 23.95], [-6.49, -2.11, 22.0], [-6.39, 5.35, 22.0], [-4.29, 6.68, 22.0], [-4.29, 4.14, 22.01], [-3.47, 2.96, 20.02], [-3.69, 5.43, 20.04], [-5.73, 4.03, 20.03], [-5.72, 6.62, 20.0], [-5.18, 5.28, 18.01], [-4.83, 2.79, 18.03], [-7.15, -3.12, 18.02], [-7.15, 4.16, 18.1]], "relaxed_positions_A": [[-4.22, 0.87, 6.79], [-2.87, 3.21, 6.79], [-1.53, 0.88, 6.78], [-5.74, 3.31, 6.68], [-4.32, 4.13, 9.01], [-5.74, 1.68, 9.01], [-7.15, 4.13, 9.01], [-2.87, 1.66, 9.07], [-4.28, 0.85, 11.35], [-2.87, 3.28, 11.35], [-1.46, 0.85, 11.35], [-5.74, 3.31, 11.35], [-4.33, 4.13, 13.68], [-5.74, 1.68, 13.68], [-7.14, 4.12, 13.65], [-2.87, 1.66, 13.66], [-4.28, 0.86, 15.97], [-2.85, 3.28, 15.97], [-1.47, 0.83, 15.97], [-5.75, 3.32, 15.93], [-7.09, 5.85, 6.79], [-5.74, -1.76, 6.79], [-4.4, 5.85, 6.78], [-0.0, 3.31, 6.68], [-7.2, -0.84, 9.01], [-8.61, -3.29, 9.01], [-1.41, 4.13, 9.01], [-5.74, -3.31, 9.07], [-7.15, 5.82, 11.35], [-5.74, -1.69, 11.35], [-4.34, 5.82, 11.35], [0.0, 3.31, 11.35], [-7.21, -0.85, 13.65], [-8.6, -3.28, 13.68], [-1.4, 4.14, 13.67], [-5.74, 6.63, 13.64], [-7.11, 5.78, 15.92], [-5.79, -1.69, 15.91], [-4.31, 5.86, 15.92], [-8.6, -1.65, 15.92], [-1.35, 5.85, 6.79], [-0.0, 8.18, 6.79], [-7.27, 0.88, 6.78], [-2.87, 8.28, 6.68], [-1.45, 9.1, 9.01], [-2.87, 6.66, 9.01], [-4.28, -0.84, 9.01], [-8.61, 1.66, 9.07], [-1.41, 5.82, 11.35], [-8.61, 3.28, 11.35], [-7.21, 0.85, 11.35], [-2.87, 8.29, 11.35], [-1.45, 9.09, 13.68], [-2.86, 6.67, 13.65], [-4.27, -0.85, 13.68], [-8.61, 1.66, 13.65], [-1.42, 5.84, 15.93], [-8.58, 3.29, 15.93], [-7.21, 0.81, 15.93], [-2.87, 8.28, 15.93], [-2.12, 5.36, 27.92], [-2.12, 2.92, 27.92], [-8.61, -0.83, 27.93], [-8.6, -3.32, 27.91], [-7.88, 5.38, 25.97], [-7.88, -2.07, 25.97], [-1.43, 1.66, 25.97], [-1.41, 4.14, 26.0], [-0.7, 2.9, 24.01], [-0.71, 0.41, 24.02], [-2.86, 4.13, 24.02], [-2.85, 1.65, 24.0], [-2.2, 5.35, 22.04], [-2.08, 2.86, 22.02], [-8.6, -0.75, 22.03], [-8.6, -3.32, 22.07], [-7.78, -4.48, 20.09], [-7.99, -2.01, 20.08], [-1.42, 1.53, 20.05], [-1.42, 4.1, 20.04], [-0.86, 2.79, 18.03], [-0.51, 0.28, 18.06], [-2.84, 4.37, 18.06], [-2.86, 1.66, 18.15], [-2.12, 0.39, 27.92], [-2.12, 7.89, 27.92], [-8.61, 4.14, 27.93], [-8.6, 1.66, 27.91], [-7.88, 0.41, 25.97], [-7.88, 2.9, 25.97], [-1.43, 6.63, 25.97], [-1.41, 9.11, 26.0], [-0.7, 7.87, 24.01], [-0.71, 5.38, 24.02], [-2.86, -0.84, 24.02], [-2.85, 6.63, 24.0], [-2.19, 0.37, 22.03], [-2.07, 7.83, 22.02], [-8.6, 4.2, 22.04], [-8.6, 1.65, 22.05], [-7.75, 0.49, 20.04], [-8.02, 2.97, 20.05], [-1.42, 6.46, 20.05], [-1.45, 9.12, 20.04], [-0.9, 7.75, 18.04], [-0.51, 5.27, 18.03], [-2.86, -0.64, 18.04], [-2.9, 6.64, 18.16], [-6.43, 2.88, 27.92], [-6.43, 0.43, 27.92], [-4.31, 1.65, 27.93], [-4.29, -0.83, 27.91], [-3.58, 7.86, 25.97], [-3.57, 0.41, 25.97], [-5.73, -0.83, 25.97], [-5.72, 1.65, 26.0], [-5.01, 0.41, 24.01], [-5.01, -2.08, 24.02], [-7.16, 1.65, 24.02], [-7.16, -0.83, 24.0], [-6.51, 2.85, 22.03], [-6.39, 0.37, 22.03], [-4.29, 1.72, 22.03], [-4.29, -0.84, 22.06], [-3.47, 7.92, 20.07], [-3.69, 0.45, 20.05], [-5.71, -0.97, 20.09], [-5.71, 1.67, 20.04], [-5.22, 0.3, 18.06], [-4.86, -2.16, 18.04], [-7.16, 1.88, 18.03], [-7.17, -0.88, 18.16], [-6.43, -2.09, 27.92], [-6.43, 5.4, 27.92], [-4.31, 6.62, 27.93], [-4.29, 4.14, 27.91], [-3.58, 2.89, 25.97], [-3.57, 5.38, 25.97], [-5.73, 4.14, 25.97], [-5.72, 6.62, 26.0], [-5.01, 5.38, 24.01], [-5.01, 2.89, 24.02], [-7.16, -3.32, 24.02], [-7.16, 4.14, 24.0], [-6.51, -2.12, 22.04], [-6.38, 5.34, 22.04], [-4.29, 6.7, 22.04], [-4.29, 4.13, 22.07], [-3.48, 2.96, 20.05], [-3.7, 5.43, 20.09], [-5.74, 4.01, 20.07], [-5.73, 6.62, 20.04], [-5.16, 5.29, 18.05], [-4.84, 2.81, 18.03], [-7.16, -3.14, 18.05], [-7.13, 4.16, 18.16]], "largest_force_eV_per_A": 0.009}, "run_times": ["structure search with the learned potential PET-MAD and D3 (156 atoms): 158 s on 16 vCPUs (AMD EPYC).", "r²SCAN+rVV10 relaxation of a slab in our DFT code, 3 runs (60 to 156 atoms): 62 to 380 s each on 16 vCPUs (AMD EPYC, Intel Xeon).", "r²SCAN+rVV10 single point of a slab in our DFT code, 3 runs (60 to 156 atoms): 75 to 455 s each on 16 vCPUs (Intel Xeon)."]}